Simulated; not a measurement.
{"series": "Core levels after adsorption of the hydrides of Si, P, S and Cl on bare Cu(100)", "what_changes": "the element", "about": "These values are gathered from the members' own records, and the series may have further members that aren't given here. A pair of members is compared in the methods that have both. The methods disagree on it if two put it in opposite orders, each by more than any stated margin, and it's otherwise too close to tell if one is within that margin. Signs are counted likewise. A percentage is null where the mean size is within the margin. Agreement between methods doesn't show that they're right.", "quantities": [{"quantity": "shift of the named atom's line from the free molecule's, in eV", "methods_and_checks": ["Plane-wave PAW DFT in VASP 6.6.1, as the difference of total energies with and without a core hole, corrected on a surface for the hole's periodic images. Each functional takes the same structure, which r²SCAN+rVV10 in our DFT code relaxed, mostly from a learned potential's proposal. Each element's binding energies are tied to one measured line, so the functionals' agreement on their size shows little, and it's their changes between members that test them. The runs have a frozen core, and on our test molecules r²SCAN's 2p shifts of Al, Si, P and S were on average 6 to 7% larger than all-electron PySCF's, by up to 0.6 eV, and some metals' were off by as large a share or more. A small shift whose initial- and final-state parts nearly cancel can be off by a larger one. A member with unlike atoms of an element gives the sort that its note names. Unless the quantity names an element, that atom can be of another element from one member to the next, as the one that binds comes first. Outside metals each face has its own zero, its vacuum level, so a change of binding energy between faces includes that of their potentials, and spectra wouldn't show it as it stands. Members can differ in their site and coverage, and their own records have the known errors."], "members": [{"member": "SiH4", "note": "2p3/2 of Si in SiH4, bonded to 4 H, and to 2 Cu of the surface; counted from free SiH4's Si bonded to 4 H; its sort is unchecked against measurements", "r²SCAN": -2.4, "RPBE": -2.59, "PBEsol": -2.29}, {"member": "PH3", "note": "2p3/2 of P in PH3, bonded to 3 H, and to Cu of the surface; counted from free PH3's P bonded to 3 H; its sort is unchecked against measurements", "r²SCAN": -1.35, "RPBE": -1.61, "PBEsol": -1.38}, {"member": "H2S", "note": "2p3/2 of S in H2S, bonded to 2 H, and to Cu of the surface; counted from free H2S's S bonded to 2 H", "r²SCAN": -1.46, "RPBE": -1.74, "PBEsol": -1.49}], "agreement": {"margin": 0.1, "all methods": {"on_each_member's_sign": {"agree": 3, "disagree": 0}, "on_each_pair's_order": {"agree": 3, "disagree": 0}}, "RPBE against r²SCAN": {"on_each_member's_sign": {"agree": 3, "disagree": 0}, "on_each_pair's_order": {"agree": 3, "disagree": 0}, "mean_difference": -0.243, "mean_absolute_difference_as_percent_of_the_mean_size": 14.0, "mean_absolute_difference_in_changes_between_members_as_percent_of_their_mean_size": 8.6}, "PBEsol against r²SCAN": {"on_each_member's_sign": {"agree": 3, "disagree": 0}, "on_each_pair's_order": {"agree": 3, "disagree": 0}, "mean_difference": 0.0167, "mean_absolute_difference_as_percent_of_the_mean_size": 3.3, "mean_absolute_difference_in_changes_between_members_as_percent_of_their_mean_size": 13.3}}}, {"quantity": "shift from the substrate's own line, of a surface atom that the species has changed, in eV", "methods_and_checks": ["Plane-wave PAW DFT in VASP 6.6.1, as the difference of total energies with and without a core hole, corrected on a surface for the hole's periodic images. Each functional takes the same structure, which r²SCAN+rVV10 in our DFT code relaxed, mostly from a learned potential's proposal. Each element's binding energies are tied to one measured line, so the functionals' agreement on their size shows little, and it's their changes between members that test them. The runs have a frozen core, and on our test molecules r²SCAN's 2p shifts of Al, Si, P and S were on average 6 to 7% larger than all-electron PySCF's, by up to 0.6 eV, and some metals' were off by as large a share or more. A small shift whose initial- and final-state parts nearly cancel can be off by a larger one. A member with unlike atoms of an element gives the sort that its note names. Unless the quantity names an element, that atom can be of another element from one member to the next, as the one that binds comes first. Outside metals each face has its own zero, its vacuum level, so a change of binding energy between faces includes that of their potentials, and spectra wouldn't show it as it stands. Members can differ in their site and coverage, and their own records have the known errors."], "members": [{"member": "SiH4", "note": "2p3/2 of surface Cu bonded to H and 8 Cu, and to Si of the species; its sort is unchecked against measurements", "r²SCAN": 0.39, "RPBE": 0.39, "PBEsol": 0.4}, {"member": "PH3", "note": "2p3/2 of surface Cu bonded to 8 Cu, and to P of the species; its sort is unchecked against measurements", "r²SCAN": 0.24, "RPBE": 0.23, "PBEsol": 0.22}, {"member": "H2S", "note": "2p3/2 of surface Cu bonded to 8 Cu, and to S of the species", "r²SCAN": -0.1, "RPBE": -0.11, "PBEsol": -0.11}], "agreement": {"margin": 0.1, "all methods": {"on_each_member's_sign": {"agree": 2, "disagree": 0, "too_close_to_tell": 1}, "on_each_pair's_order": {"agree": 3, "disagree": 0}}, "RPBE against r²SCAN": {"on_each_member's_sign": {"agree": 2, "disagree": 0, "too_close_to_tell": 1}, "on_each_pair's_order": {"agree": 3, "disagree": 0}, "mean_difference": -0.00667, "mean_absolute_difference_as_percent_of_the_mean_size": 2.7, "mean_absolute_difference_in_changes_between_members_as_percent_of_their_mean_size": 2.0}, "PBEsol against r²SCAN": {"on_each_member's_sign": {"agree": 2, "disagree": 0, "too_close_to_tell": 1}, "on_each_pair's_order": {"agree": 3, "disagree": 0}, "mean_difference": -0.00667, "mean_absolute_difference_as_percent_of_the_mean_size": 5.5, "mean_absolute_difference_in_changes_between_members_as_percent_of_their_mean_size": 6.1}}}]}